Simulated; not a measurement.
{"formula": "ScTiNb", "space_group": "P4/nmm", "property": "plasma frequency and Fermi velocity", "method": {"name": "r²SCAN", "program": "The DFT code and BoltzTraP2 26.3.1", "known_error": "In our tests on 28 metals, its plasma frequencies missed the measured ones by 13% in the median and were mostly too high, most of all in the magnets Fe and FeSn, at 1.7 and 2.6 times the measured."}, "notes": ["BoltzTraP2 interpolated the bands from 158 irreducible k-points. The sums over the Fermi surface are at 300 K, without spin–orbit coupling. The plasma frequency is Drude's, unscreened. All electrons are taken to have one mean free path λ, which isn't calculated. Correlations that make electrons heavier are left out.", "These are the figures of the magnetic order that is given, and can change much with that order.", "The remaining notes are on the crystal's structure and ground state.", "r²SCAN can give a metal moments that are too large, or that the real one lacks, and can choose the wrong order."], "caution": "The crystal's structure or ground state is in some doubt; see the notes after the results.", "values": {"plasma_frequency_eV": 2.83, "rms_fermi_velocity_1e5_m_per_s": 2.76, "resistivity_times_mean_free_path_1e-16_ohm_m2": 17.6, "lowest_plasma_frequency_eV": 1.45, "highest_plasma_frequency_eV": 3.31, "resistivity_times_mean_free_path_along_best_axis_1e-16_ohm_m2": 13.2, "resistivity_times_mean_free_path_along_worst_axis_1e-16_ohm_m2": 53.9}, "structure": {"origin_choice": 2, "cell": {"a": 3.35, "c": 10.865}, "sites": [["Sc", "2c", 0.25, 0.25, 0.1123], ["Ti", "2c", 0.25, 0.25, 0.713], ["Nb", "2c", 0.25, 0.25, 0.4274]], "relaxed_in": "r²SCAN", "starting_structure": "a calculated one from the Alexandria database"}, "ground_state": {"method": "r²SCAN", "program": "dft", "energy_above_hull_meV_per_atom": 62, "magnetic_order": "antiferromagnetic"}, "notes_on_the_results": {"notes": ["The plasma frequency is 3.31 eV in the ab plane and 1.45 along c, with a root mean square of 2.83. On their own k-mesh, these sums have 0.82 states per eV and atom at the Fermi level.", "The resistivity times λ is 13.2 × 10⁻¹⁶ Ω m² in the ab plane and 53.9 along c, with a harmonic mean of 17.6.", "The remaining notes are on the crystal's structure and ground state.", "In its magnetic order, a distortion strains the crystal by up to 0.4%, which is averaged out in the structure that is given."]}, "run_times": {"this_property": ["r²SCAN single point with band energies, 3 runs (12 atoms, 384 k-points, spin-polarised): from 19 s (bands at 158 k-points) to 39 s (bands at 320 k-points) on 16 vCPUs (AMD EPYC), summing to 79 s.", "BoltzTraP2, band interpolation and Boltzmann transport, 2 runs (12 atoms): 6 s (24 bands, 64 irreducible k-points) and 8 s (28 bands, 158 irreducible k-points) on 4 vCPUs (AMD EPYC).", "Together these used 22 vCPU-minutes."]}}